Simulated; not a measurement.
{"step": "CH3CH2CHC* → CH3CHCHC* + H*", "face": "Al₃Ti(110)", "about": "Part of a network of reactions for the thermal atomic layer deposition of Al3Ti on itself. The slab was cut from the crystal at rev-vdW-DF2's lattice (a = 3.833, c = 8.610 Å), and is 8.1 Å thick, with its lowest 57% of atoms held and Al outermost. In rev-vdW-DF2 it had the lowest surface energy of 23 endings of 9 low-index faces that aren't polar, each in its smallest cell, at chemical potentials midway between those of the film's equilibria with its two neighbouring solids. In rev-vdW-DF2's tests of this slab with Cl, CO and an adatom, a finer k-mesh than the energies' moved an energy of adsorption by up to 0.03 eV (1.9%), a wider cell (where the site was the same) by 0.007 eV (0.5%), and more held layers by 0.07 eV (4.5%), where the percentages are of those energies' mean size.", "method": "Plane-wave PAW DFT in our DFT code. rev-vdW-DF2 made the structures and vibrations, from starts that learned potentials proposed, and r²SCAN+rVV10, optB88-vdW and RPBE are single points on those structures. optB88-vdW is close kin to rev-vdW-DF2, so their agreement shows little, and RPBE has no dispersion, so it binds large fragments too weakly. A star marks what is adsorbed. Each fragment is alone in its cell on a clean face, where a film that grows is crowded and rough. Energies are electronic, with no zero-point energy unless they say so. The slab is Al66Ti18, with its lowest 48 atoms held, in a cell of 1.40 nm² by 27.5 Å, with a dipole correction. Its k-mesh is 2×2 shifted for structures and 3×3 shifted for energies, which are extrapolated from a Gaussian smearing of 0.2 eV. Each energy had a search for lower electronic states. rev-vdW-DF2's also tested for a magnet, and the other methods have spin only where it found one. Wavenumbers are with the slab held still, so by the reduced mass the stretch of a bond to one of its atoms is too low, by up to about half where that atom is much the lighter. Reactants and products are each at their lowest found, and apart, from runs that aren't among those timed here. Atoms count as bonded within 1.22 times the sum of their covalent radii plus 0.1 Å, and hollows of different stacking aren't told apart.", "search": "The learned potential PET-MAD began 18 scans and 40 guesses with the bonds half made, and refined the lowest, which it also tried at 24 other places. Another learned potential climbed from 32 copies of the lowest tops. DFT tried 4 of the lowest paths, and a lower one may exist. Moves between sites and conformers are taken to be faster than the step. One calculator jumped between all these structures, which is the likely cause of any warning on its trajectory's energy.", "known_errors": ["Against 15 barriers of small molecules on Ru, Rh, Ir and NiAl, derived from measurements (three are those of functionals that match molecular beams, one of them RPBE), the mean absolute error was 0.41 eV (46% of the mean size) in rev-vdW-DF2, 0.50 (55%) in r²SCAN+rVV10, 0.35 (39%) in optB88-vdW and 0.16 (18%) in RPBE. On average rev-vdW-DF2 put the 7 from the gas 0.56 eV (77%) too low, the 5 splittings on the surface 0.29 eV (31%) too low and the 3 recombinations 0.28 eV (22%) too high. In rev-vdW-DF2, 29 differences between them of over 0.2 eV (0.87 on average) were 58% off, and 86% had the right sign. So rev-vdW-DF2 missed our pass mark (0.2 eV and 25%, with differences under 50% off and 85% right in sign). RPBE met it. Trends between faces are barely tested. No measured case had a halogen, a precursor or a large ligand, or was on Mo or a silicide.", "A random 162 steps were searched again on PET-MAD alone, about three times as hard and from another seed. In rev-vdW-DF2 its top was over 0.1 eV lower (about 14% of a typical barrier) in 24, and that much higher in 11. Only 10 of the lower ones were converged saddles that lead to the products, and those were at most 0.5 eV lower.", "As a test of the program alone, VASP made r²SCAN+rVV10 single points on the same structures for 1099 steps of smaller fragments without spin. Its barriers differed from our DFT code's by a mean 0.004 eV (0.6% of their mean size), and by at most 0.03."], "outcome": "The top is a saddle that was converged on DFT's forces, with a negative curvature along its mode. DFT relaxations from its two sides gave the structures before and after it. Those could stop at 0.05 eV/Å, so either may be a shelf and no true minimum.", "top_above_the_reactants_eV": {"rev-vdW-DF2": 1.23, "r²SCAN+rVV10": 1.33, "optB88-vdW": 1.22, "RPBE": 1.21, "range": "0.12 eV, 10% of their mean size (0.11 eV without RPBE)"}, "reaction_energy_eV": {"rev-vdW-DF2": 0.28, "r²SCAN+rVV10": 0.31, "optB88-vdW": 0.29, "RPBE": 0.49, "range": "0.21 eV, 61% of their mean size (0.03 eV without RPBE)", "signs": "agree"}, "rates": {"about": "By transition-state theory, at kT/h over the highest in free energy of the top and the two sides, with no tunnelling, diffusion or count of equivalent paths. Where two fragments meet, a constant is per site, and is to be multiplied by both coverages. The adsorbate's atoms vibrate harmonically on a rigid slab, with imaginary modes and those under 50 cm⁻¹ raised to that, which understates the entropy of what is loosely bound.", "°C": [200, 300, 400], "forward": {"rev-vdW-DF2_zero_point_change_to_the_top_eV": -0.21, "rev-vdW-DF2_prefactor_over_the_top_at_300_°C_per_s": "1.2e+13", "log10_rate_constant_per_s": {"rev-vdW-DF2": [2.1, 4.1, 5.5], "r²SCAN+rVV10": [1.1, 3.3, 4.8], "optB88-vdW": [2.2, 4.2, 5.6], "RPBE": [2.3, 4.3, 5.7], "range": [1.2, 1.0, 0.9], "range_without_RPBE": [1.1, 0.9, 0.8]}}, "backward": {"rev-vdW-DF2_zero_point_change_to_the_top_eV": -0.05, "rev-vdW-DF2_prefactor_over_the_top_at_300_°C_per_s": "4.0e+13", "log10_rate_constant_per_s": {"rev-vdW-DF2": [3.9, 5.7, 6.9], "r²SCAN+rVV10": [3.2, 5.1, 6.4], "optB88-vdW": [4.1, 5.9, 7.1], "RPBE": [6.3, 7.7, 8.6], "range": [3.1, 2.6, 2.2], "range_without_RPBE": [0.9, 0.8, 0.7]}}}, "in_rev-vdW-DF2": {"apart": {"CH3CH2CHC*": "C to 2 Al and 1 Ti", "CH3CHCHC*": "C to 2 Al and 1 Ti; C to 1 Ti; C to 1 Al", "H*": "H to 2 Al and 1 Ti"}, "along_the_path": {"before": {"eV_against_the_top_on_the_structures_mesh": -1.08, "parting_C4–H6_Å": 1.11, "bonded": "C to 2 Al and 1 Ti; C to 1 Al"}, "top": {"eV_against_the_top_on_the_structures_mesh": 0.0, "parting_C4–H6_Å": 1.73, "bonded": "C to 2 Al and 1 Ti; H to 1 Al"}, "after": {"eV_against_the_top_on_the_structures_mesh": -0.24, "parting_C4–H6_Å": 2.86, "bonded": "C to 2 Al and 1 Ti; H to 1 Al"}}, "at_the_top": {"bonds_to_the_slab_Å": {"C1–Al(s)": [2.04, 2.06], "C1–Ti(s)": [2.07], "H6–Al(s)": [1.73]}, "own_bonds_Å": {"C1–C2": 1.43, "C2–C4": 1.39, "C4–C7": 1.5}, "bader_charge_e": -2.04, "bader_charges_e": {"C1": -1.6, "C2": -0.02, "C4": -0.03, "C7": 0.04}, "work_function_eV": {"clean": 4.3, "with_it": 4.06}, "d_band_centre_of_the_bonded_atoms_when_clean_eV": 1.23, "largest_move_of_a_slab_atom_Å": 0.18, "wavenumbers_cm-1": "745i 42 112 154 201 218 224 269 353 426 588 605 809 892 969 995 1087 1129 1169 1257 1273 1361 1426 1432 1491 2930 2960 2980 2997 3017", "structure_Å": "C1 0.00 0.00 0.71; C2 -0.17 -0.37 2.07; H3 0.70 -0.29 2.75; C4 -1.29 -1.01 2.58; H5 -2.23 -0.90 2.03; H6 -1.14 -2.51 1.73; C7 -1.42 -1.41 4.02; H8 -0.44 -1.54 4.49; H9 -1.98 -2.35 4.12; H10 -1.97 -0.64 4.59; Ti(s) -0.01 -0.89 -1.16; Al(s) 1.45 1.28 0.07; Al(s) -1.48 1.27 0.02; Al(s) -1.39 -3.20 0.16"}}, "run_times": ["a search for a fragment's poses with the learned potential PET-MAD (94 atoms): 1,292 s on 16 vCPUs (Intel Xeon).", "a search for a step's saddles with the learned potential PET-MAD (94 atoms): 900 s on 16 vCPUs (Intel Xeon).", "rev-vdW-DF2 search for a saddle and its ends in our DFT code, with the learned potential PET-MAD choosing the steps, 2 runs (94 atoms): 539 to 1,005 s each on 16 vCPUs (AMD EPYC).", "rev-vdW-DF2 relaxation of a slab in our DFT code (84 atoms): 22 s on 16 vCPUs (AMD EPYC).", "rev-vdW-DF2 single point on a slab in our DFT code, with a search for lower electronic states, 3 runs (84 to 94 atoms): 15 to 323 s each on 16 vCPUs (AMD EPYC, Intel Xeon).", "r²SCAN+rVV10 single point on a slab in our DFT code, with a search for lower electronic states, 2 runs (84 to 94 atoms): 85 to 107 s each on 16 vCPUs (AMD EPYC).", "optB88-vdW single point on a slab in our DFT code, with a search for lower electronic states, 2 runs (84 to 94 atoms): 29 to 45 s each on 16 vCPUs (AMD EPYC).", "RPBE single point on a slab in our DFT code, with a search for lower electronic states, 2 runs (84 to 94 atoms): 21 to 36 s each on 16 vCPUs (AMD EPYC).", "searches for saddles and their ends with a learned potential, and not DFT (94 atoms): 8 s on one shared H100.", "rev-vdW-DF2 force constants of an adsorbate by finite differences in our DFT code, 2 runs (94 atoms): 385 to 399 s each on 16 vCPUs (AMD EPYC)."]}